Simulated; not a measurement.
{"formula": "Ta2Au", "space_group": "P4_2/mnm", "property": "Mössbauer parameters", "of": {"nucleus": "197Au"}, "method": {"name": "r²SCAN", "program": "dft", "known_error": "Those of linear gold(I) were 11 to 38% too small, and those of square-planar gold(III) up to 1.9 mm/s off, most of all where the measured one is near zero."}, "notes": ["Spin–orbit coupling is left out, which can move the gradients at and beside Ta and Au. In our tests it moved some heavy elements' by next to nothing, and Bi's in Bi₂Se₃ by over half.", "The line was fitted to shifts from −1.47 to +2.45 mm/s, so one outside that range may be further off.", "The remaining notes are on the crystal's structure and ground state.", "A real form can lie above another if it is made at high pressure or temperature. DFT can also misrank two forms, as r²SCAN puts rutile above anatase, and hcp Co above bcc."], "structure": {"cell": {"a": 10.057, "c": 5.2}, "sites": [["Ta", "4f", 0.3957, 0.3957, 0], ["Ta", "8i", 0.1288, 0.4647, 0], ["Ta", "8j", 0.1828, 0.1828, 0.2499], ["Au", "2a", 0, 0, 0], ["Au", "8i", 0.0639, 0.7326, 0]], "relaxed_in": "r²SCAN", "starting_structure": "a calculated one from the Materials Project"}, "values": {"sites": {"Au1": {"isomer_shift_mm_per_s": null, "quadrupole_splitting_mm_per_s": -1.34, "Vzz_1e21_V_per_m2": -11.9, "asymmetry": 0.59, "Vzz_axis": "at right angles to c"}, "Au2": {"isomer_shift_mm_per_s": null, "quadrupole_splitting_mm_per_s": 1.13, "Vzz_1e21_V_per_m2": 10.1, "asymmetry": 0.55, "Vzz_axis": "at right angles to c"}}}, "ground_state": {"method": "r²SCAN", "program": "dft", "energy_above_hull_meV_per_atom": 71, "magnetic_order": "none"}, "notes_on_the_results": {"notes": ["The parameters are for atoms at rest. Velocities are for the γ ray of 77.3 keV. The splitting has the sign of eQVzz, for the ground level's tabulated quadrupole moment Q of +547 mb (Stone, IAEA, INDC(NDS)-0833, 2021). A site's number counts its element's sites in the structure's order.", "At Au1 the isomer shift comes out as +3.20 mm/s.", "At Au2 the isomer shift comes out as +4.43 mm/s.", "By Löwdin's projections in the DFT code, Au1's d orbitals hold 9.48 electrons, and dxy + dx²−y² − (dxz + dyz)/2 − dz² is +0.01, with z along the axis of Vzz; Au2's d orbitals hold 9.40 electrons, and dxy + dx²−y² − (dxz + dyz)/2 − dz² is −0.03, with z along the axis of Vzz. These counts move charge from anions to cations, so they compare only between sites with like neighbours, and to about 0.03 electron. A positive imbalance makes Vzz more positive, but uneven p orbitals, which aren't counted, often outweigh it.", "The isomer shift is against a source in Pt, from the density at the nucleus by a straight line that is fitted to the measured shifts of 12 sites. It misses those by nearly a fifth of their range, so the shift isn't given as a value.", "The remaining notes are on the crystal's structure and ground state.", "Another structure of this formula, one from OQMD in space group Fmmm, lies 38 meV per atom below the crystal."]}, "run_times": {"this_property": ["r²SCAN single point with electric field gradients (30 atoms, 192 k-points): 2.3 min on 4 vCPUs (Intel Xeon).", "r²SCAN single point with electric field gradients on a coarser k-mesh as a check (30 atoms, 108 k-points): 3.5 min on 4 vCPUs (Intel Xeon).", "r²SCAN single point (30 atoms, 180 k-points): 23 s on 16 vCPUs (AMD EPYC).", "Together these used 29 vCPU-minutes."]}}